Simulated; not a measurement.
{"formula": "CsLiSO3·2H2O", "space_group": "Cm", "property": "Bader charges", "method": {"name": "r²SCAN, with Bader's analysis of the density", "program": "our DFT code", "known_error": "In our tests on over 100 crystals, our DFT code's and VASP's mean charges of an element differed by 0.01 e in the median, and by about 0.3 e at most, in perchlorates, where our DFT code's match a calculation with all the electrons."}, "notes": ["Sites are numbered by element in the order of the structure's list, and are given only where an element's atoms differ by 0.05 e or more.", "A Bader charge is not an oxidation state: in a salt it's usually smaller, and in an alloy it also counts how the atoms share the space.", "Our own script averages the atoms' charges, and gives any maximum of the density on a bond between two like atoms of a non-metal or metalloid to those atoms.", "The remaining notes are on the crystal's structure and ground state.", "The gap in r²SCAN is typically 20 to 30% too narrow, by our tests."], "structure": {"cell": {"a": 11.914, "b": 5.655, "c": 4.766, "beta": 108.67}, "sites": [["Cs", "2a", 0, 0, 0], ["Li", "2a", 0.3216, 0, 0.3788], ["H", "2a", 0.5413, 0, 0.4515], ["H", "2a", 0.5417, 0, 0.7859], ["H", "4b", 0.2363, 0.1347, 0.7816], ["S", "2a", 0.7405, 0, 0.2804], ["O", "2a", 0.2247, 0, 0.6454], ["O", "2a", 0.4903, 0, 0.5781], ["O", "2a", 0.6044, 0, 0.1691], ["O", "4b", 0.2763, 0.2841, 0.1341]], "relaxed_in": "r²SCAN", "starting_structure": "a measured one from the Crystallography Open Database"}, "values": {"mean_charges_e": {"Cs": 0.9, "Li": 0.9, "H": 0.63, "S": 2.59, "O": -1.38}, "charges_of_unlike_sites_e": {"O1": -1.3, "O2": -1.33, "O3": -1.4, "O4": -1.44}, "mean_basin_volumes_Å3": {"Cs": 37.0, "Li": 3.1, "H": 1.8, "S": 13.4, "O": 18.1}}, "ground_state": {"method": "r²SCAN", "program": "our DFT code", "energy_above_hull_meV_per_atom": 45, "magnetic_order": "none"}, "run_times": {"this_property": ["Our DFT code, r²SCAN single point with Bader charges (12 atoms, 256 k-points): 23 s on 4 vCPUs (AMD EPYC)."]}}